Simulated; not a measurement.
{"formula": "Ba2Mn2O5", "space_group": "Pbam", "property": "magnetocrystalline anisotropy and orbital moments", "method": {"name": "r²SCAN with spin–orbit coupling, in the projected form, by second variation, without the spins' canting", "program": "dft", "known_error": "Our tests hardly cover such a crystal, and so don't give its error. r²SCAN has no unique form for spins that can tilt. On 60 random magnets with small cells, in the DFT code but with older PAW data and coarser k-meshes, the spin–orbit part in its multicollinear form, which we trust less, differed from the projected form's by a median of 21%, and had the other sign for 6."}, "notes": ["These values belong to the calculated collinear order, which may well not be the real one, and another order would have others.", "The anisotropy is for 0 K, and includes the dipolar energy. We haven't tested the orbital moments against measurements.", "An element's sites are numbered as they come in the structure.", "The remaining notes are on the crystal's structure and ground state.", "In our tests on oxides, the gap in r²SCAN with a U missed measured ones by 0.5 eV on average, and was about as often too wide as too narrow.", "r²SCAN+U can choose the wrong magnetic order, or give one to a crystal that really has none."], "caution": "Some of these results are doubtful; see the notes after them.", "values": {"anisotropy_constant_MJ_per_m3": 0.087, "anisotropy_energy_meV_per_magnetic_atom": 0.034, "easy_axis": "b", "hard_axis": "c", "direction_is_clear_of_the_known_error": false, "orbital_moments_μB": {"spins along b": {"Mn": -0.011}, "spins along a": {"Mn": -0.009}}}, "structure": {"cell": {"a": 5.757, "b": 11.357, "c": 3.884}, "sites": [["Ba", "4g", 0.2431, 0.1316, 0], ["Mn", "4h", 0.2288, 0.872, 0.5], ["O", "2b", 0, 0, 0.5], ["O", "4g", 0.2373, 0.3887, 0], ["O", "4h", 0.0193, 0.2642, 0.5]], "relaxed_in": "r²SCAN+U (U = 1.7 eV on Mn)", "starting_structure": "a guess, made by putting other elements into another crystal's structure, and relaxing or resizing it with learned potentials"}, "ground_state": {"method": "r²SCAN+U", "program": "dft", "energy_above_hull_meV_per_atom": 22, "magnetic_order": "antiferromagnetic"}, "notes_on_the_results": {"notes": ["In the calculated order, spins are opposed in all of the Mn–Mn pairs at 3.88 Å and in all at 3.92 Å. The real crystal's pattern can be another.", "These values may be far off, even in sign, since it is an insulator whose Mn has 4 of one spin's d orbitals, and none of the other's, over 80% full.", "Spin–orbit coupling is added to the collinear state by second variation. In r²SCAN the spin moments within atomic spheres are Mn ±3.12, O3 ±0.08 μB. This calculation leaves out the U, so its moments and gap differ from the ground state's. Without spin–orbit coupling, and on a rough k-mesh, the gap is about 1.6 eV.", "The easiest direction comes out as b. Spins along a cost 0.0344 meV per magnetic atom more, and along c, the hardest, 0.2887. The barrier between the first two is K = 0.087 MJ/m³. K is less than semilocal functionals usually miss by in an insulator, so which direction is easier isn't settled.", "In meV per magnetic atom, the energy along a less that along b is made of +0.046 from spin–orbit coupling in second variation and −0.011 from the dipolar fields between the atoms (without a sample's shape). Half the change in each element's spin–orbit energy is Ba +0.007, Mn +0.039, O −0.001. That splits what two elements cause together equally between them, and would add up to the first part if second order were exact.", "Orbital moments are means over a site's atoms, projected on orthogonalised (Löwdin) atomic orbitals, in second variation, and positive where parallel to the atom's spin.", "The dipolar part is summed over the spin density of the run without spin–orbit coupling. It leaves out each atom's field on itself, taking an atom to be all the points that lie nearest to it. With touching spheres as the atoms, it would be −0.010 meV per magnetic atom, in place of −0.011.", "In its projected form, r²SCAN sees the spin density only along the direction that is being tested, so a tilt of the spins away from that direction has no exchange field. Symmetry lets the spins cant when they lie along some of these directions. The projected form leaves out the energy of that canting, which can exceed the whole anisotropy, and reverse its sign. Second variation in the multicollinear form, which includes canting but can also give an ion a false anisotropy, above all one of spin ½, would make the whole energy along a less that along b +0.0364 meV per magnetic atom, in place of +0.0344.", "The finest k-mesh has 128 points, with a smearing of 0.05 eV. The directions are compared by their free energies at that smearing. The PAW data and the cutoff, of 594 eV, are the defaults of the DFT code.", "The remaining notes are on the crystal's structure and ground state.", "The crystal lies 22 meV per atom above another structure of this formula, one from our own calculations in space group Ama2.", "In rougher runs, whose k-points may differ, another magnetic order has nearly the lowest one's energy, and a gap in r²SCAN+U that is about 1.0 eV narrower."]}, "run_times": {"this_property": ["r²SCAN single point (36 atoms, 16 k-points, spin-polarised): 25 s on 8 vCPUs (Intel Xeon).", "NumPy and SciPy, dipolar sum over the spin density: 30 s on 8 vCPUs (Intel Xeon).", "r²SCAN single point with force-theorem magnetic anisotropy, continued from the converged state, 3 runs (36 atoms, 16 k-points, spin-polarised): from 2.5 min to 8.8 min (128-point k-mesh for the non-self-consistent bands) on 8 vCPUs (Intel Xeon), summing to 18 min.", "Together these used 2.5 vCPU-hours."]}}